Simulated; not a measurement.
{"formula": "LiCd2InSe4", "space_group": "Cm", "property": "relaxed structure and formation energy", "method": {"name": "r²SCAN+rVV10", "program": "dft"}, "notes": ["A learned potential took the relaxation's first steps, and DFT finished it. No distortion of lower symmetry was looked for, except any that an order of spins or orbitals brings, so the crystal may be unstable against one.", "The hull is built from a list of measured and predicted phases of these elements, in the same method. Most of those were relaxed by a learned potential and then loosely by DFT, which in a few left the potential's cell as it was.", "A label such as Cd1 counts that element's sites, in the structure's order.", "The formation energy is relative to bcc Li, hcp Cd, fcc In and trigonal Se.", "Our list of phases has no other structure of this formula, so none was compared.", "The gap in r²SCAN+rVV10 is typically 20 to 30% too narrow, by our tests."], "structure": {"cell": {"a": 15.678, "b": 4.241, "c": 7.392, "beta": 117.95}, "sites": [["Li", "2a", 0, 0, 0], ["Cd", "2a", 0.2463, 0, 0.8887], ["Cd", "2a", 0.7476, 0, 0.4203], ["In", "2a", 0.4993, 0, 0.4689], ["Se", "2a", 0.0534, 0, 0.7123], ["Se", "2a", 0.3109, 0, 0.2962], ["Se", "2a", 0.5594, 0, 0.2035], ["Se", "2a", 0.8195, 0, 0.8141]], "relaxed_in": "r²SCAN+rVV10", "before_relaxation": {"source": "a calculated one, made by putting other elements into a structure from the Materials Project or the Crystallography Open Database and relaxing it with the learned potential PET-OMat", "space_group": "Cm", "cell": {"a": 15.96, "b": 4.319, "c": 7.501, "beta": 117.89}, "sites": [["Li", "2a", 0, 0, 0], ["Cd", "2a", 0.2472, 0, 0.8874], ["Cd", "2a", 0.7484, 0, 0.4186], ["In", "2a", 0.5003, 0, 0.4681], ["Se", "2a", 0.0545, 0, 0.7108], ["Se", "2a", 0.3122, 0, 0.2963], ["Se", "2a", 0.5606, 0, 0.2034], ["Se", "2a", 0.8197, 0, 0.8124]]}}, "values": {"formation_energy_eV_per_atom": -0.86, "energy_above_hull_meV_per_atom": 17, "cohesive_energy_eV_per_atom": 3.08, "band_gap_eV": 1.21, "gap_is_direct": true, "least_direct_gap_eV": 1.21, "density_g_per_cm3": 5.07, "volume_Å3_per_atom": 27.14, "magnetic_order": "none", "dimensions_of_bonding": 3, "is_polar": true, "nearest_neighbours_Å": {"Li–Se": 2.5, "In–Se": 2.54, "Cd–Se": 2.58}, "neighbours": {"Li": "4 Se (1 at 2.50, 2 at 2.51 and 1 at 2.63 Å) [LiSe₄ tetrahedron, angles 105 to 115°]", "Cd1 and Cd2": "4 Se at 2.58 to 2.69 Å [CdSe₄ tetrahedron, angles 105 to 117°]", "In": "4 Se (1 at 2.54, 1 at 2.61 and 2 at 2.65 Å) [InSe₄ tetrahedron, angles 105 to 114°]", "Se1": "1 Li at 2.63 Å, 2 In at 2.65 Å and 1 Cd at 2.67 Å", "Se2": "1 In at 2.61 Å and 3 Cd (2 at 2.68 and 1 at 2.69 Å)", "Se3": "2 Li at 2.51 Å, 1 In at 2.54 Å and 1 Cd at 2.62 Å", "Se4": "1 Li at 2.50 Å and 3 Cd (1 at 2.58 and 2 at 2.59 Å)"}, "lowest_mixture_of_other_formulas": [{"formula": "CdSe", "space_group": "P6_3mc", "share_of_atoms": 0.5, "formation_energy_eV_per_atom": -0.726, "structure_is_from": "the Materials Project"}, {"formula": "LiInSe2", "space_group": "I-42d", "share_of_atoms": 0.5, "formation_energy_eV_per_atom": -1.027, "structure_is_from": "the Materials Project"}], "energy_above_that_mixture_meV_per_atom": 17}, "notes_on_the_results": {"notes": ["Through its 4 Se, Li shares corners with 2 Li (Li–Se–Li 115°), 6 Cd and 4 In. Through its 4 Se, each Cd shares corners with 3 Li, 6 Cd (Cd–Se–Cd 104 to 112°) and 3 In. Through its 4 Se, In shares corners with 4 Li, 6 Cd and 2 In (In–Se–In 106°).", "No moments survive from a start with parallel spins.", "The band gap is direct, at Γ."], "on_the_method": {"known_error": "On compounds with a large volume per atom in our tests, it missed measured formation enthalpies by 0.06 eV per atom and volumes by 1.7% on average. Its competing phases and elements may have used any of our builds. Put on one zero, their energies agreed within 0.13 meV per atom in nine of ten, but about one magnetic run in fifty ended in another state."}}, "run_times": {"relaxation_and_ground_state": ["The learned potential PET-MAD, first guess at the structure, which DFT may not use (8 atoms): 13 s on 4 vCPUs (Intel Xeon).", "r²SCAN+rVV10 single point, 2 runs (8 atoms): 21 s (48 k-points, spin-polarised) and 36 s (200 k-points) on 4 vCPUs (Intel Xeon).", "r²SCAN+rVV10 relaxation (8 atoms, 48 k-points, 5 steps): 40 s on 4 vCPUs (Intel Xeon).", "r²SCAN+rVV10 single point with band energies (8 atoms, 48 k-points, bands at 91 k-points): 10 s on 16 vCPUs (Intel Xeon).", "r²SCAN+rVV10 single point with band energies (8 atoms, 48 k-points, bands at 5 k-points): 11 s on 4 vCPUs (Intel Xeon).", "Together these used 11 vCPU-minutes."]}}